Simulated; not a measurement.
{"property": "formation energy and charge levels of a defect in a 2D semiconductor or insulator", "host": "monolayer SnO (litharge type)", "formula": "SnO", "defect": "an adatom of N", "symbol": "N_ad", "series": ["Adatoms on monolayer SnO, with what is put in changing", "Monolayers with N as an adatom, with the host changing"], "method": "Plane-wave PAW DFT in our DFT code, on a free-standing monolayer that repeats only in its plane, with no symmetry and no vibrations. r²SCAN+rVV10 made 91 rough relaxations in a cell of 64 sites at one k-point, from different sites, remade bonds, random moves and net spins, and from the lowest neutral shapes among 120 relaxations in a learned potential. The search had no starts from the learned potential PET-MAD. In 3,051 other cases its starts gave a neutral form over 0.1 eV (4% of a typical gap) below the other first starts' in 1.0%, and such a form of another defect in 2.4%. That test covered only neutral states. r²SCAN+rVV10 relaxed the lowest few at each charge in the main cell of 100 sites at Γ, and HSE06, which has no dispersion here, relaxed the lowest few of those, and each charge's shape at the next. r²SCAN+rVV10 also tried HSE06's lowest. rev-vdW-DF2 relaxed only r²SCAN+rVV10's lowest, or failing that HSE06's. Each of these three functionals has its own lattice, which is held. Forces were brought under 0.025 eV/Å. The charges from −2 to +2 were tried. The screened hybrid is a single point on HSE06's structure. It is r²SCAN with a share of exact exchange that follows the sheet's calculated screening, from 21% at short range to 100% at long range. Spin–orbit coupling is only in the values that name it, which are single points with any moment along the normal. Each listed charge's lowest state in the main cell was tested by our DFT code's search for lower electronic states. A charged cell is corrected to a lone defect by our own form of the dielectric-slab correction (after Komsa and others, Phys. Rev. X 4, 031044), with r²SCAN+rVV10's static polarisabilities and the far atoms' potentials.", "lab_check_and_known_error": "This kind missed its lab check for levels, sites and ionisation energies, and passed it for the type of doping. The levels were measured by tunnelling in Mo and W dichalcogenides on substrates, while these sheets are free, and are themselves uncertain by 0.1 to 0.35 eV. With spin–orbit shifts added, HSE06's one-electron levels missed 21 measured depths by 0.30 eV on average (14% of the gap, against a mark of 10%), mostly by being shallower, and ordered 87% of clearly different pairs rightly. Its charge transition levels missed 12 by 0.29 eV (15%), the screened hybrid's by 0.27 (14%), and both ordered only 55% rightly. HSE06 had the measured type of doping in 24 of 26 cases, and the site, shape or spin in 10 of 14, some of them measured on thicker crystals, and two hosts' ionisation energies missed by 3% on average. Before doubtful measurements were set aside those were 25 of 29, 10 of 15 and, for three hosts, 6%. No formation energy was checked against a measurement. In r²SCAN+rVV10, and mostly in Mo and W dichalcogenides, a cell about twice as large moved formation energies and levels by 0.02 eV on average (under 1% of the mean energy or gap), though a shallow carrier's can move by 0.2. In that functional VASP repeated 49 formation energies to 0.02 eV on average (0.7% of their mean size), and 99 levels to under 0.01 eV (0.3% of the gap). In 59 cases from across this kind, a search with three times the starts found an HSE06 state that was over 0.1 eV lower (4% of a typical gap) at 10 of 195 charges, by up to 0.85 eV, though at none in a Mo or W dichalcogenide.", "definitions": "A defect counts as named while its guests stay near their sites and no other atom leaves its own by most of a bond. Other defects of the same atoms, such as swaps, weren't searched in full. Charge transition levels are thermodynamic, between the lowest shapes and spins found at each charge, and include the weakly screened energy of charging a sheet in vacuum. Of the band gaps, only the screened hybrid's and G₀W₀'s have that energy too, so a level just beyond another method's edge (a negative depth) can be inside a free sheet's gap. The screened hybrid's depths can be a few tenths of an eV too large, as its gap is mostly wider than G₀W₀'s and lacks spin–orbit coupling. A substrate or a dielectric would narrow the gap, and make donors and acceptors shallower. A carrier spreads over the cell if its mean weight on the outer half of the atoms is over 60% of that on all. A charge that is only such a carrier isn't counted, and a method that doesn't hold a charge has no value for its levels. A defect that is positive at mid-gap acts as a donor, and one that is negative as an acceptor, while a neutral one may still be a deep trap. There two charges are given where a level lies within 0.1 eV, and a neutral defect's spread carrier counts as given up. The screening length is 2π times the in-plane polarisability. One-electron levels are Kohn–Sham eigenvalues above that method's valence band, aligned by the far atoms with no charge correction. They're among the ten bands on either side of the last filled one, less those that spread over the cell. Without spin or spin–orbit coupling each holds two electrons. HSE06's solid reservoirs have r²SCAN+rVV10's cells, which are scaled to its own minimum unless they hold layers, chains or molecules. In a limit that is rich in one of the host's elements, the monolayer sets the other's, and no further compound is considered. A method in which the monolayer is unstable against its elements has no such limits. Heights count from the bent sheet, and nearest atoms are in Å from the defect's middle, with z along the normal. Moments are Hirshfeld's. A small v is a vacancy.", "notes": ["The defects' structures include a slight distortion of the whole sheet.", "N_ad(+2) bends or strains the whole cell, so its energy depends on the cell's size.", "N_ad(+1) bends or strains the whole cell, so its energy depends on the cell's size.", "N_ad(0) is counted, in r²SCAN+rVV10 and the runs that start from it, with another shape. There: One O lies 1.08 Å along the normal and 0.40 Å sideways from a site of O, with 3 Sn at 2.05 and 2.15 (×2) Å. From it, that site's other neighbours are 4 O at 2.66 (×2) and 2.90 (×2) Å and 1 Sn at 3.14 Å. One N lies 2.17 Å along the normal and 0.34 Å sideways from a site of O, with 2 Sn at 1.98 and 2.05 Å. The sheet bends by 0.3 Å across the cell.", "N_ad(-2) fits the model of its charge poorly, so its correction is less sure.", "The charge -3 wasn't tried, and may be stable too.", "In the screened hybrid the charge +2 isn't listed as stable, since it's the lowest only at Fermi levels where the perfect sheet itself traps carriers, or within 0.05 eV of those.", "In HSE06 the charge -2 is stable over less than 0.15 eV, which is within the method's error."], "host_values": {"lattice_constants_Å": {"HSE06": [3.778], "r²SCAN+rVV10": [3.755], "rev-vdW-DF2": [3.815]}, "bonds_in_HSE06_Å": {"Sn–O": [2.22]}, "band_gap_eV": {"HSE06": 3.99, "screened hybrid": 5.62, "r²SCAN+rVV10": 3.42, "rev-vdW-DF2": 3.05, "r²SCAN+rVV10 with spin–orbit coupling": 3.41, "G₀W₀ from r²SCAN, on HSE06's structure": 5.5}, "valence_band_from_the_vacuum_eV": {"HSE06": -6.1, "screened hybrid": -7.05, "r²SCAN+rVV10": -5.85, "rev-vdW-DF2": -5.58, "r²SCAN+rVV10 with spin–orbit coupling": -5.86}, "static_screening_length_in_r²SCAN+rVV10_Å": 35.6, "carriers_trapped_by_the_perfect_sheet": {"about": "In the same cells and methods, the sheet with no defect was searched for a pair of holes or of electrons that traps itself, from joined atoms and broken bonds, and in HSE06 for a single carrier, from a few distortions. A positive depth means that they are lower trapped than in the band, and a negative one that the state is metastable. No barrier to trapping was calculated, and none of this was checked against a measurement.", "states": [{"carriers": "an electron", "structure_in_HSE06": "Of the host's atoms, these have drawn apart: O–Sn from 2.22 to 3.40 Å (×2). The sheet bends by 0.2 Å across the cell. The largest moment is 0.62 μB, on Sn.", "transition": "(0/-1)", "below_the_conduction_band_eV": {"HSE06": 0.28, "screened hybrid": 0.99}}, {"carriers": "two electrons", "structure_in_HSE06": "Of the host's atoms, these have drawn together: Sn–Sn from 3.78 to 2.96 Å. Of the host's atoms, these have drawn apart: O–Sn from 2.22 to 3.37 Å (×2) and O–Sn from 2.22 to 3.41 Å (×2). The sheet bends by 0.2 Å across the cell.", "transition": "(0/-2)", "below_the_conduction_band_eV": {"HSE06": 0.14, "screened hybrid": 0.84, "r²SCAN+rVV10": -0.21}}, {"carriers": "a hole", "structure_in_HSE06": "No bond is made or broken. The largest moment is 0.52 μB, on Sn.", "transition": "(+1/0)", "above_the_valence_band_eV": {"HSE06": 0.01, "screened hybrid": 0.78}}, {"carriers": "two holes", "structure_in_HSE06": "One O lies 0.25 Å from the sheet's middle plane, with 1 O at 1.45 Å and 2 Sn at 2.18 and 2.20 Å. A site of O is empty, and around it Sn–Sn is 3.74, 3.85, 3.89, 4.02, 4.16 and 4.33 Å, against 3.54 and 3.78 Å in the perfect sheet. Of the host's atoms, these have drawn apart: O–Sn from 2.22 to 2.68 Å and O–Sn from 2.22 to 2.90 Å. The sheet bends by 0.3 Å across the cell.", "transition": "(+2/0)", "above_the_valence_band_eV": {"HSE06": -1.02, "screened hybrid": -0.39, "r²SCAN+rVV10": -1.55}}]}, "formation_energy_eV_per_formula_unit": {"HSE06": -2.35, "r²SCAN+rVV10": -2.63, "rev-vdW-DF2": -2.62}}, "formation_energy_when_neutral_eV": {"caution": "Some of these results are doubtful; see the notes after them.", "from N₂ gas": {"HSE06": 3.43, "r²SCAN+rVV10": 3.34, "rev-vdW-DF2": 3.5}, "notes_on_the_results": {"caution": ["In HSE06 the neutral adatom has moved one of the sheet's atoms 1.3 Å off its site, so this isn't a plain adatom's value. At the charge 0, r²SCAN+rVV10 has another shape or spin than HSE06, and rev-vdW-DF2 starts from that. The defect bends or strains the whole cell, so its energies depend on the cell's size, and a substrate would change them."]}}, "energy_released_as_the_free_neutral_atom_joins_the_sheet_eV": {"HSE06": 1.48, "r²SCAN+rVV10": 1.45, "rev-vdW-DF2": 1.66}, "charge_with_the_Fermi_level_at_mid_gap": {"HSE06": "-1", "screened hybrid": "-1", "r²SCAN+rVV10": "-1", "rev-vdW-DF2": "-1"}, "charges_stable_within_the_gap": {"HSE06": [1, -1, -2], "screened hybrid": [1, -1, -2]}, "charge_transition_levels": [{"transition": "(+2/+1)", "from_the_vacuum_eV": {"HSE06": -6.58, "screened hybrid": -6.65, "r²SCAN+rVV10": -6.82, "r²SCAN+rVV10 with spin–orbit coupling": -6.83}, "above_the_valence_band_eV": {"HSE06": -0.48, "screened hybrid": 0.4, "r²SCAN+rVV10": -0.97, "r²SCAN+rVV10 with spin–orbit coupling": -0.97}, "below_the_conduction_band_eV": {"HSE06": 4.47, "screened hybrid": 5.22, "r²SCAN+rVV10": 4.38, "r²SCAN+rVV10 with spin–orbit coupling": 4.38}, "notes_on_the_results": {"caution": ["In HSE06 and the screened hybrid the perfect sheet's own level for trapped holes is deeper than this one or within 0.2 eV of it, so in this step the defect holds them little better, if at all."]}}, {"transition": "(+1/0)", "caution": "Some of these results are doubtful; see the notes after them.", "from_the_vacuum_eV": {"HSE06": -4.41, "screened hybrid": -4.56, "r²SCAN+rVV10": -4.45, "rev-vdW-DF2": -4.32, "r²SCAN+rVV10 with spin–orbit coupling": -4.46}, "above_the_valence_band_eV": {"HSE06": 1.69, "screened hybrid": 2.49, "r²SCAN+rVV10": 1.4, "rev-vdW-DF2": 1.26, "r²SCAN+rVV10 with spin–orbit coupling": 1.4}, "below_the_conduction_band_eV": {"HSE06": 2.3, "screened hybrid": 3.13, "r²SCAN+rVV10": 2.01, "rev-vdW-DF2": 1.78, "r²SCAN+rVV10 with spin–orbit coupling": 2.01}, "notes_on_the_results": {"caution": ["In HSE06 the neutral adatom has moved one of the sheet's atoms 1.3 Å off its site, so this level may join two forms. At the charge 0, r²SCAN+rVV10 has another shape or spin than HSE06, and rev-vdW-DF2 starts from that. In HSE06 the charge 0 is never the lowest (negative U)."]}}, {"transition": "(0/-1)", "caution": "Some of these results are doubtful; see the notes after them.", "from_the_vacuum_eV": {"HSE06": -4.47, "screened hybrid": -4.67, "r²SCAN+rVV10": -4.45, "rev-vdW-DF2": -4.43, "r²SCAN+rVV10 with spin–orbit coupling": -4.47}, "above_the_valence_band_eV": {"HSE06": 1.63, "screened hybrid": 2.39, "r²SCAN+rVV10": 1.4, "rev-vdW-DF2": 1.15, "r²SCAN+rVV10 with spin–orbit coupling": 1.39}, "below_the_conduction_band_eV": {"HSE06": 2.36, "screened hybrid": 3.23, "r²SCAN+rVV10": 2.01, "rev-vdW-DF2": 1.89, "r²SCAN+rVV10 with spin–orbit coupling": 2.02}, "notes_on_the_results": {"caution": ["In HSE06 the neutral adatom has moved one of the sheet's atoms 1.3 Å off its site, so this isn't a plain adatom's value. At the charge 0, r²SCAN+rVV10 has another shape or spin than HSE06, and rev-vdW-DF2 starts from that. In HSE06 the charge 0 is never the lowest (negative U)."]}}, {"transition": "(-1/-2)", "from_the_vacuum_eV": {"HSE06": -2.45, "screened hybrid": -2.65, "r²SCAN+rVV10": -2.66, "rev-vdW-DF2": -2.56, "r²SCAN+rVV10 with spin–orbit coupling": -2.67}, "above_the_valence_band_eV": {"HSE06": 3.65, "screened hybrid": 4.4, "r²SCAN+rVV10": 3.19, "rev-vdW-DF2": 3.02, "r²SCAN+rVV10 with spin–orbit coupling": 3.19}, "below_the_conduction_band_eV": {"HSE06": 0.34, "screened hybrid": 1.22, "r²SCAN+rVV10": 0.22, "rev-vdW-DF2": 0.03, "r²SCAN+rVV10 with spin–orbit coupling": 0.22}, "notes_on_the_results": {"caution": ["In HSE06 the perfect sheet's own level for trapped electrons is deeper than this one or within 0.2 eV of it, so in this step the defect holds them little better, if at all."]}}, {"transition": "(+1/-1)", "from_the_vacuum_eV": {"HSE06": -4.44, "screened hybrid": -4.62, "r²SCAN+rVV10": -4.45, "rev-vdW-DF2": -4.37, "r²SCAN+rVV10 with spin–orbit coupling": -4.47}, "above_the_valence_band_eV": {"HSE06": 1.66, "screened hybrid": 2.44, "r²SCAN+rVV10": 1.4, "rev-vdW-DF2": 1.21, "r²SCAN+rVV10 with spin–orbit coupling": 1.39}, "below_the_conduction_band_eV": {"HSE06": 2.33, "screened hybrid": 3.18, "r²SCAN+rVV10": 2.01, "rev-vdW-DF2": 1.84, "r²SCAN+rVV10 with spin–orbit coupling": 2.01}}], "agreement_of_the_methods": "HSE06, r²SCAN+rVV10 and rev-vdW-DF2 agree on the sign of the formation energy from the elements, and span 0.16 eV, or 5% of the largest. HSE06, screened hybrid, r²SCAN+rVV10 and rev-vdW-DF2 agree on its charge at mid-gap. From the vacuum, the 3 functionals' (+2/+1) levels span 0.24 eV, or 6% of HSE06's gap. From the vacuum, the 4 functionals' (+1/0) levels span 0.24 eV, or 6% of HSE06's gap. From the vacuum, the 4 functionals' (0/-1) levels span 0.24 eV, or 6% of HSE06's gap. From the vacuum, the 4 functionals' (-1/-2) levels span 0.21 eV, or 5% of HSE06's gap. From the vacuum, the 4 functionals' (+1/-1) levels span 0.25 eV, or 6% of HSE06's gap.", "states": [{"charge": 2, "method": "HSE06", "net_spin_μB": 1, "structure": "One N lies 0.98 Å beyond the sheet's outer plane of atoms, in line with a site of O along the normal, with 2 Sn at 2.10 Å. Of the host's atoms, these have drawn together: Sn–Sn from 3.78 to 3.02 Å. Of the host's atoms, these have drawn apart: O–Sn from 2.22 to 2.71 Å and O–Sn from 2.22 to 2.72 Å. The sheet bends by 0.7 Å across the cell.", "largest_moments_μB": ["N 0.88"], "Bader_charges_e": ["N -0.95"], "one_electron_levels_in_the_gap_eV": {"HSE06": ["3.04: up, empty, 51% on Sn, 35% on O, 14% on N", "3.71: up, empty, 58% on Sn, 35% on O, 6% on N", "3.80: up, empty, 70% on Sn, 29% on O", "3.87 (×2): up, empty, 70% on Sn, 30% on O", "1.54: down, empty, 79% on N, 11% on Sn, 10% on O", "3.13: down, empty, 52% on Sn, 35% on O, 14% on N", "3.76: down, empty, 60% on Sn, 35% on O, 5% on N", "3.80: down, empty, 70% on Sn, 29% on O", "3.88 (×2): down, empty, 69% on Sn, 30% on O"], "r²SCAN+rVV10 with spin–orbit coupling": ["0.55: empty", "2.18: empty", "2.30: empty", "2.94: empty", "3.02: empty", "3.23 (×2): empty", "3.28 (×4): empty"]}, "charge_correction_eV": 2.92, "nearest_atoms": ["N 0.00 0.00 1.56", "Sn 0.15 1.50 0.10", "Sn -0.16 -1.50 0.10", "O 0.00 0.00 -1.36", "O 1.79 -1.85 -0.42", "O -1.79 1.85 -0.43", "O 2.11 1.44 -0.51", "O -2.11 -1.44 -0.51"]}, {"charge": 1, "method": "HSE06", "net_spin_μB": 0, "structure": "One N lies 1.06 Å beyond the sheet's outer plane of atoms, in line with a site of O along the normal, with 2 Sn at 2.00 Å. Of the host's atoms, these have drawn together: Sn–Sn from 3.78 to 2.92 Å. The sheet bends by 0.6 Å across the cell.", "Bader_charges_e": ["N -1.34"], "one_electron_levels_in_the_gap_eV": {"HSE06": ["3.27: empty, 54% on Sn, 31% on O, 15% on N", "3.92: empty, 65% on Sn, 32% on O"], "r²SCAN+rVV10 with spin–orbit coupling": ["0.06 (×2): filled", "2.52 (×2): empty", "3.27 (×2): empty"]}, "charge_correction_eV": 0.71, "nearest_atoms": ["N 0.00 0.00 1.76", "Sn 0.07 1.46 0.40", "Sn -0.06 -1.46 0.40", "O 0.00 0.00 -1.19", "O -1.89 1.77 -0.35", "O 1.90 -1.77 -0.35", "O -2.03 -1.61 -0.40", "O 2.04 1.60 -0.40"]}, {"charge": 0, "method": "HSE06", "net_spin_μB": 1, "structure": "One Sn lies 0.54 Å outwards and 1.08 Å sideways from a site of Sn, with 2 O at 2.13 and 2.19 Å, 1 N at 2.20 Å and 1 Sn at 3.17 Å. From it, that site's other neighbours are 2 O at 3.67 Å. One O lies 1.26 Å along the normal and 0.47 Å sideways from a site of O, with 3 Sn at 2.02, 2.13 and 2.23 Å. From it, that site's other neighbours are 1 Sn at 3.25 Å. One N lies 1.76 Å along the normal and 0.95 Å sideways from a site of O, with 3 Sn at 2.02, 2.12 and 2.20 Å. Those two sites are 4.38 Å apart. Of the host's atoms, these have drawn apart: O–Sn from 2.22 to 2.99 Å. The sheet bends by 0.5 Å across the cell.", "largest_moments_μB": ["Sn 0.48", "N 0.16", "O 0.11"], "Bader_charges_e": ["Sn +1.29", "O -1.35", "N -1.51"], "one_electron_levels_in_the_gap_eV": {"HSE06": ["0.13: up, filled, 59% on Sn, 40% on O", "0.43: up, filled, 58% on Sn, 28% on O, 14% on N", "3.73: up, empty, 62% on Sn, 31% on O, 6% on N", "3.84: up, empty, 69% on Sn, 27% on O", "3.92: up, empty, 70% on Sn, 29% on O", "3.95: up, empty, 69% on Sn, 30% on O", "0.14: down, filled, 59% on Sn, 40% on O", "2.01: down, empty, 60% on Sn, 25% on O, 14% on N", "3.79: down, empty, 64% on Sn, 31% on O, 5% on N", "3.86: down, empty, 69% on Sn, 27% on O"], "r²SCAN+rVV10 with spin–orbit coupling": ["0.04: filled", "0.31: filled", "0.41: filled", "0.69: filled", "1.86: empty", "3.27: empty", "3.34: empty"]}, "nearest_atoms": ["Sn 0.58 -1.31 1.33", "O -0.40 1.41 -1.67", "N -0.33 0.70 1.35", "Sn 0.84 1.52 -0.08", "Sn -2.36 1.18 0.92", "O -2.36 2.96 -0.12", "Sn -0.84 -0.67 -1.83", "O -0.79 -2.31 0.04", "O 1.27 -0.50 -0.58", "Sn -1.06 3.54 -1.71", "O -2.53 -0.34 -0.52", "O 0.71 3.54 -0.48", "O 1.23 -4.55 -0.26", "O 3.36 -2.54 -0.72", "Sn -0.68 -4.20 -1.10"], "next_states_found": [{"higher_by_eV": {"HSE06": 0.2}, "net_spin_μB": 1, "structure": "One O lies 1.10 Å along the normal and 0.43 Å sideways from a site of O, with 3 Sn at 2.04 and 2.15 (×2) Å. From it, that site's other neighbours are 1 Sn at 3.16 Å. One N lies 2.14 Å along the normal and 0.35 Å sideways from a site of O, with 2 Sn at 1.97 and 2.04 Å. Of the host's atoms, these have drawn together: Sn–Sn from 3.78 to 3.20 Å. The sheet bends by 0.3 Å across the cell."}, {"higher_by_eV": {"HSE06": 0.26}, "net_spin_μB": 1, "structure": "One N lies 1.18 Å beyond the sheet's outer plane of atoms, in line with a site of O along the normal, with 2 Sn at 1.98 and 2.08 Å. Of the host's atoms, these have drawn together: Sn–Sn from 3.78 to 3.06 Å. The sheet bends by 0.3 Å across the cell."}]}, {"charge": -1, "method": "HSE06", "net_spin_μB": 0, "structure": "One O lies 0.65 Å along the normal and 0.62 Å sideways from a site of O, with 3 Sn at 2.00, 2.11 and 2.21 Å. From it, that site's other neighbours are 1 Sn at 3.33 Å. One Sn lies 0.50 Å outwards and 0.87 Å sideways from a site of Sn, with 1 N at 2.15 Å, 2 O at 2.15 and 2.30 Å and 1 Sn at 3.11 Å. From it, that site's other neighbours are 2 O at 3.37 and 3.42 Å. One N lies 0.99 Å beyond the sheet's outer plane of atoms, in a hollow, with 3 Sn at 2.01, 2.15 and 2.17 Å. Those two sites are 4.38 Å apart. Of the host's atoms, these have drawn together: Sn–Sn from 3.78 to 3.13 Å. Of the host's atoms, these have drawn apart: O–Sn from 2.22 to 3.02 Å and O–Sn from 2.22 to 3.20 Å. The sheet bends by 0.3 Å across the cell.", "Bader_charges_e": ["O -1.33", "Sn +1.27", "N -1.57"], "one_electron_levels_in_the_gap_eV": {"HSE06": ["0.10: filled, 61% on Sn, 39% on O", "0.20: filled, 58% on Sn, 25% on O, 17% on N", "3.60: empty, 63% on Sn, 31% on O, 6% on N", "3.74: empty, 70% on Sn, 25% on O, 5% on N", "3.79: empty, 70% on Sn, 27% on O", "3.90: empty, 69% on Sn, 29% on O"], "r²SCAN+rVV10 with spin–orbit coupling": ["0.06 (×2): filled", "0.11 (×2): filled", "0.27 (×2): filled", "3.00 (×2): empty", "3.15 (×2): empty", "3.25 (×2): empty", "3.32 (×2): empty"]}, "charge_correction_eV": 0.67, "nearest_atoms": ["O 1.61 1.73 0.46", "Sn -0.32 -1.80 1.43", "N -1.29 0.07 1.89", "Sn -0.32 1.18 0.53", "O -1.80 -2.55 0.07", "Sn 1.84 3.13 -1.09", "Sn 3.64 1.23 1.15", "Sn -3.30 0.70 1.36", "O 3.47 -0.29 -0.30", "O 0.15 -0.58 -0.47", "O 0.16 -4.75 -0.11", "Sn 1.91 -0.81 -1.66", "O 3.77 3.09 -0.11", "O -0.56 3.12 -0.07", "O -2.14 1.07 -0.58", "O 2.18 -2.62 -0.76", "O 1.69 4.88 0.08", "O -3.86 -0.95 -0.01", "Sn -1.71 -4.53 -1.10"], "next_states_found": [{"higher_by_eV": {"HSE06": 0.21}, "net_spin_μB": 0, "structure": "One O lies 1.05 Å along the normal and 0.20 Å sideways from a site of O, with 3 Sn at 2.04 and 2.14 (×2) Å. From it, that site's other neighbours are 1 Sn at 3.38 Å. One N lies 2.18 Å along the normal and 0.34 Å sideways from a site of O, with 2 Sn at 1.94 and 1.99 Å. Around a taken site of O, Sn–Sn has closed from 3.78 to 3.29 Å. Of the host's atoms, these have drawn apart: O–Sn from 2.22 to 3.11 Å. The sheet bends by 0.3 Å across the cell."}]}, {"charge": -2, "method": "HSE06", "net_spin_μB": 1, "structure": "One Sn lies 0.55 Å outwards and 0.84 Å sideways from a site of Sn, with 1 N at 2.10 Å, 2 O at 2.18 and 2.25 Å and 1 Sn at 3.22 Å. From it, that site's other neighbours are 2 O at 3.40 Å. One Sn lies 0.55 Å outwards and 0.83 Å sideways from a site of Sn, with 1 N at 2.10 Å, 2 O at 2.18 and 2.25 Å and 1 Sn at 3.22 Å. From it, that site's other neighbours are 2 O at 3.40 Å. One N lies 1.07 Å beyond the sheet's outer plane of atoms, in a hollow, with 3 Sn at 2.10 (×2) and 2.20 Å. Those two sites are 5.33 Å apart, in one plane of atoms. The sheet bends by 0.3 Å across the cell.", "largest_moments_μB": ["Sn 0.38", "N 0.29", "O 0.09", "O 0.09"], "Bader_charges_e": ["Sn +1.25", "Sn +1.25", "N -1.53"], "one_electron_levels_in_the_gap_eV": {"HSE06": ["0.10 (×3): up, filled, 56% on Sn, 37% on O, 7% on N", "0.18: up, filled, 49% on Sn, 35% on O, 16% on N", "0.36: up, filled, 61% on Sn, 22% on O, 18% on N", "1.02: up, filled, 53% on Sn, 24% on O, 23% on N", "3.74: up, empty, 70% on Sn, 26% on O", "3.86: up, empty, 71% on Sn, 26% on O", "0.12 (×3): down, filled, 60% on Sn, 38% on O", "0.26: down, filled, 41% on N, 32% on Sn, 27% on O", "0.44: down, filled, 60% on Sn, 20% on N, 20% on O", "2.68: down, empty, 55% on Sn, 23% on O, 22% on N", "3.79: down, empty, 71% on Sn, 26% on O", "3.91: down, empty, 70% on Sn, 26% on O"], "r²SCAN+rVV10 with spin–orbit coupling": ["0.12 (×2): filled", "0.17 (×4): filled", "0.40 (×2): filled", "0.48: filled", "0.54: filled", "0.99: filled", "2.10: empty", "3.17: empty", "3.23: empty", "3.33: empty", "3.37: empty"]}, "charge_correction_eV": 2.89, "nearest_atoms": ["Sn 0.86 -0.94 1.71", "Sn -1.89 1.80 1.71", "N -0.06 0.88 2.21", "O -0.66 -1.57 0.28", "O -2.52 0.28 0.28", "Sn 1.23 2.18 0.97", "O 1.35 0.30 -0.10", "O -0.65 2.29 -0.10", "O 1.16 -3.87 0.02", "O -4.82 2.09 0.01", "O -2.76 4.20 -0.54", "O 3.26 -1.81 -0.54", "Sn -0.67 -3.49 -0.96", "Sn -4.43 0.26 -0.96", "Sn -0.75 0.19 -1.04"], "next_states_found": [{"higher_by_eV": {"HSE06": 0.05}, "net_spin_μB": 1, "structure": "One Sn lies 0.54 Å outwards and 0.80 Å sideways from a site of Sn, with 1 N at 2.11 Å, 2 O at 2.19 and 2.24 Å and 1 Sn at 3.23 Å. From it, that site's other neighbours are 2 O at 3.35 and 3.42 Å. One N lies 1.06 Å beyond the sheet's outer plane of atoms, in a hollow, with 3 Sn at 2.11 (×2) and 2.21 Å. Of the host's atoms, these have drawn apart: O–Sn from 2.22 to 3.26 Å and O–Sn from 2.22 to 3.38 Å. The sheet bends by 0.2 Å across the cell."}, {"higher_by_eV": {"HSE06": 0.19}, "net_spin_μB": 1, "structure": "One N lies 1.02 Å beyond the sheet's outer plane of atoms, bridging two atoms, with 2 Sn at 2.12 Å. Of the host's atoms, these have drawn apart: O–Sn from 2.22 to 3.25 Å (×2) and O–Sn from 2.22 to 3.28 Å (×2). The sheet bends by 0.2 Å across the cell."}]}], "lowest_neutral_shapes_of_the_search": [{"method": "r²SCAN+rVV10, roughly, in the small cell", "above_the_lowest_eV": 0.0, "net_spin_μB": 1, "structure": "One O lies 1.06 Å along the normal and 0.38 Å sideways from a site of O, with 3 Sn at 2.05 and 2.15 (×2) Å. From it, that site's other neighbours are 4 O at 2.66 (×2) and 2.91 (×2) Å and 1 Sn at 3.13 Å. One N lies 2.17 Å along the normal and 0.30 Å sideways from a site of O, with 2 Sn at 1.98 and 2.05 Å. The sheet bends by 0.2 Å across the cell."}, {"method": "r²SCAN+rVV10, roughly, in the small cell", "above_the_lowest_eV": 0.05, "net_spin_μB": 1, "structure": "One N lies 1.20 Å beyond the sheet's outer plane of atoms, in line with a site of O along the normal, with 2 Sn at 1.99 and 2.09 Å. Of the host's atoms, these have drawn together: Sn–Sn from 3.76 to 3.09 Å. The sheet bends by 0.2 Å across the cell."}], "run_times": ["r²SCAN+rVV10 single point in our DFT code (64 atoms): 26 s on 4 vCPUs (AMD EPYC).", "r²SCAN+rVV10 rough relaxations of the search, up to eight in turn, in our DFT code, 16 runs (65 atoms): 186 to 4,882 s each on 4 vCPUs (AMD EPYC 9755).", "relaxations with a learned potential, and not DFT (65 atoms): 4 s on one shared H100.", "r²SCAN+rVV10 single point in our DFT code, 7 runs (100 to 101 atoms): 32 to 164 s each on 16 vCPUs (AMD EPYC, AMD EPYC 9755).", "r²SCAN+rVV10 relaxation in our DFT code, 13 runs (101 atoms): 158 to 745 s each on 16 vCPUs (AMD EPYC 9755, Intel Xeon 6975P-C, Intel Xeon Platinum 8488C).", "HSE06 single point in our DFT code (100 atoms): 16 s on one H200.", "HSE06 relaxation in our DFT code, 21 runs (101 atoms): 14 to 93 s each on one H100.", "HSE06 search for a lower electronic state in our DFT code, 5 runs (101 atoms): 38 to 43 s each on one H100.", "r²SCAN+rVV10 search for a lower electronic state in our DFT code, 7 runs (101 atoms): 218 to 336 s each on 16 vCPUs (AMD EPYC 9755).", "screened hybrid single point in our DFT code (100 atoms): 31 s on one H200.", "screened hybrid single point with a search for a lower electronic state in our DFT code, 5 runs (101 atoms): 45 to 113 s each on one H100.", "rev-vdW-DF2 single point in our DFT code (100 atoms): 28 s on 16 vCPUs (AMD EPYC).", "rev-vdW-DF2 relaxation with a search for a lower electronic state in our DFT code, 5 runs (101 atoms): 165 to 677 s each on 16 vCPUs (AMD EPYC 9755).", "r²SCAN+rVV10 spin–orbit single point in our DFT code (100 atoms): 14 s on one H100.", "r²SCAN+rVV10 spin–orbit single point with a search for a lower electronic state in our DFT code, 5 runs (101 atoms): 13 to 31 s each on one H100."]}